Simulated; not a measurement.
{"formula": "(C6H10N2)Br2", "space_group": "P-1", "property": "effective masses", "method": {"name": "r²SCAN+rVV10 without spin–orbit coupling or phonons, as the bare bands' conductivity masses, averaged over each edge's carriers at 300 K", "program": "The DFT code and BoltzTraP2 26.3.1"}, "notes": ["A carrier's mass is the harmonic mean over directions.", "The distance to the next band is the least at one k-point, among the states within 0.1 eV of the edge.", "Coordinates of k are in the reciprocal axes of the conventional cell.", "The remaining notes are on the crystal's structure and ground state.", "In a crystal of molecules, the gap in r²SCAN+rVV10 was typically 35 to 45% narrower than by G₀W₀ in our tests."], "caution": "Some of these results are doubtful; see the notes after them.", "values": {"electron_mass_mₑ": 2.6, "electron_masses_by_direction_mₑ": {"at 7° from a": 1.4, "at 16° from [01−1]": 3.2, "at 4° from [111]": 8.7}, "electron_density_of_states_mass_mₑ": 3.6, "effective_density_of_conduction_states_at_300_K_per_cm3": 1.7e+20, "conduction_bottom_at": "zone-boundary point k = (0, 0.5, −0.5)", "distance_to_the_next_conduction_band_eV": 0.21, "hole_mass_mₑ": 4.3, "hole_masses_by_direction_mₑ": {"at 21° from [11−1]": 2.5, "at 7° from [111]": 5.5, "at 17° from [1−10]": 7.7}, "hole_density_of_states_mass_mₑ": 7.2, "effective_density_of_valence_states_at_300_K_per_cm3": 4.8e+20, "valence_top_at": "zone-boundary point k = (0.5, 0, 0)", "distance_to_the_next_valence_band_eV": 0.05}, "structure": {"cell": {"a": 4.445, "b": 6.086, "c": 8.5, "alpha": 103.7, "beta": 103.68, "gamma": 101.77}, "sites": [["C", "2i", 0.057, 0.2201, 0.1157], ["C", "2i", 0.177, 0.8447, 0.0403], ["C", "2i", 0.2296, 0.0639, 0.1535], ["H", "2i", 0.1042, 0.391, 0.2065], ["H", "2i", 0.3161, 0.7261, 0.0731], ["H", "2i", 0.3693, 0.1653, 0.4173], ["H", "2i", 0.3664, 0.7023, 0.6619], ["H", "2i", 0.4017, 0.9882, 0.6689], ["N", "2i", 0.4728, 0.136, 0.3182], ["Br", "2i", 0.1919, 0.3063, 0.6393]], "relaxed_in": "r²SCAN+rVV10", "starting_structure": "a measured one from the Crystallography Open Database"}, "ground_state": {"method": "r²SCAN+rVV10", "program": "dft", "energy_above_hull_meV_per_atom": 145, "magnetic_order": "none"}, "notes_on_the_results": {"notes": ["The remaining notes are on the crystal's structure and ground state.", "An estimate puts this formula's other structure higher. It rests on a stored DFT result in the DFT code's r²SCAN+D4, shifted by a fit to the scale of the DFT code's r²SCAN+rVV10. Only the shift depends on a structure that a learned potential relaxed."], "on_the_method": {"known_error": "We have no test on crystals of molecules or on bands as narrow as its holes', whose masses depend strongly on the functional, and whose real carriers often hop as small polarons."}}, "run_times": {"this_property": ["r²SCAN+rVV10 single point with band energies, 5 runs (20 atoms, 60 k-points): from 5 s (bands at 136 k-points) to 13 s (bands at 320 k-points) on 16 vCPUs (AMD EPYC), summing to 46 s.", "BoltzTraP2, band interpolation and Boltzmann transport (20 atoms, 6 bands, 650 irreducible k-points): 16 s on 4 vCPUs (AMD EPYC).", "Together these used 13 vCPU-minutes."]}}